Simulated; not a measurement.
{"formula": "C10H8HgI2N2S2", "space_group": "C2/c", "property": "effective masses", "method": {"name": "r²SCAN+rVV10 without spin–orbit coupling or phonons, as the bare bands' conductivity masses, averaged over each edge's carriers at 300 K", "program": "The DFT code and BoltzTraP2 26.3.1", "known_error": "In our tests against HSE06 with spin–orbit coupling, r²SCAN's mean masses were 8% off for the electrons of 12 semiconductors and 13% off for the holes of nine, which were mostly too light."}, "notes": ["A carrier's mass is the harmonic mean over directions.", "The distance to the next band is the least at one k-point, among the states within 0.1 eV of the edge.", "Spin–orbit coupling on its heavy atoms can change the masses markedly.", "Values are capped at 50 mₑ. A heavier mass is only rough, and the interpolation's noise can make it far too light.", "Coordinates of k are in the reciprocal axes of the conventional cell.", "The remaining notes are on the crystal's structure and ground state.", "The gap in r²SCAN+rVV10 is typically 20 to 30% too narrow, by our tests.", "With spin–orbit coupling a gap in r²SCAN+rVV10 is usually too narrow, so it needn't be nearer the real one than the gap without."], "structure": {"cell": {"a": 14.015, "b": 10.033, "c": 10.945, "beta": 94.83}, "sites": [["N", "8f", 0.0247, 0.1817, 0.4146], ["H", "8f", 0.0978, 0.3113, 0.8633], ["H", "8f", 0.1082, 0.1406, 0.0266], ["H", "8f", 0.1595, 0.2357, 0.3691], ["H", "8f", 0.1814, 0.4144, 0.5256], ["Hg", "4e", 0, 0.0165, 0.25], ["C", "8f", 0.0392, 0.2991, 0.9207], ["C", "8f", 0.0427, 0.3776, 0.5942], ["C", "8f", 0.045, 0.2032, 0.0119], ["C", "8f", 0.1038, 0.2566, 0.4298], ["C", "8f", 0.116, 0.356, 0.5174], ["S", "8f", 0.0608, 0.5044, 0.706], ["I", "8f", 0.1844, 0.048, 0.733]], "relaxed_in": "r²SCAN+rVV10", "starting_structure": "a measured one from the Crystallography Open Database"}, "values": {"electron_mass_mₑ": 2.5, "electron_masses_by_direction_mₑ": {"normal to the bc plane": 1.2, "along c": 5.8, "along b": 6.6}, "electron_density_of_states_mass_mₑ": 6.3, "effective_density_of_conduction_states_at_300_K_per_cm3": 4e+20, "conduction_bottom_at": "near k = (0.28, 0, −0.02)", "distance_to_the_next_conduction_band_eV": 0.0, "hole_mass_mₑ": 2.2, "hole_masses_by_direction_mₑ": {"along a": 0.79, "along b": 11, "normal to the ab plane": "over 50"}, "hole_density_of_states_mass_mₑ": 7.3, "effective_density_of_valence_states_at_300_K_per_cm3": 4.9e+20, "valence_top_at": "near k = (0.45, 0, −0.33)", "distance_to_the_next_valence_band_eV": 0.0}, "ground_state": {"method": "r²SCAN+rVV10", "program": "dft", "energy_above_hull_meV_per_atom": 251, "magnetic_order": "none"}, "notes_on_the_results": {"notes": ["Holes, whose edge lies at a point near k = (0.45, 0, −0.33): 0.79 mₑ along a, 11.0 along b and 50 normal to the ab plane, with a harmonic mean of 2.18. Their density-of-states mass, with all bands and valleys, is 7.27 mₑ. At the edge's own wavevector, the next band lies 0.04 eV lower. Among the states within 0.1 eV of the edge, that vertical distance falls to zero."]}, "run_times": {"this_property": ["r²SCAN+rVV10 single point with band energies, 7 runs (50 atoms, 18 k-points): from 10 s (bands at 2 k-points) to 85 s (bands at 320 k-points) on 16 vCPUs (AMD EPYC), summing to 5.0 min.", "BoltzTraP2, band interpolation and Boltzmann transport (50 atoms, 15 bands, 434 irreducible k-points): 19 s on 4 vCPUs (AMD EPYC).", "Together these used 81 vCPU-minutes."]}}